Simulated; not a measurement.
{"formula": "Hf2TiNi4Ge4", "space_group": "Immm", "property": "plasma frequency and Fermi velocity", "method": {"name": "r²SCAN", "program": "The DFT code and BoltzTraP2 26.3.1", "known_error": "In our tests on 28 metals, its plasma frequencies missed the measured ones by 13% in the median and were mostly too high, most of all in the magnets Fe and FeSn, at 1.7 and 2.6 times the measured."}, "notes": ["BoltzTraP2 interpolated the bands from 4063 irreducible k-points. The sums over the Fermi surface are at 300 K, without spin–orbit coupling. The plasma frequency is Drude's, unscreened. All electrons are taken to have one mean free path λ, which isn't calculated. Correlations that make electrons heavier are left out."], "values": {"plasma_frequency_eV": 1.95, "rms_fermi_velocity_1e5_m_per_s": 2.62, "resistivity_times_mean_free_path_1e-16_ohm_m2": 43.3, "lowest_plasma_frequency_eV": 1.32, "highest_plasma_frequency_eV": 2.33, "resistivity_times_mean_free_path_along_best_axis_1e-16_ohm_m2": 35.4, "resistivity_times_mean_free_path_along_worst_axis_1e-16_ohm_m2": 52.5}, "structure": {"cell": {"a": 3.88, "b": 6.411, "c": 12.73}, "sites": [["Hf", "4i", 0, 0, 0.3721], ["Ti", "2b", 0, 0.5, 0.5], ["Ni", "8l", 0, 0.2013, 0.1785], ["Ge", "4g", 0, 0.2933, 0], ["Ge", "4j", 0.5, 0, 0.2087]], "relaxed_in": "r²SCAN", "starting_structure": "a calculated one from the Open Quantum Materials Database"}, "ground_state": {"method": "r²SCAN", "program": "dft", "energy_above_hull_meV_per_atom": 36, "magnetic_order": "none"}, "notes_on_the_results": {"notes": ["The plasma frequency is 2.33 eV along a, 2.04 along b and 1.32 along c, with a root mean square of 1.95. On their own k-mesh, these sums have 0.30 states per eV and atom at the Fermi level.", "The resistivity times λ is 35.4 × 10⁻¹⁶ Ω m² along a, 45.6 along b and 52.5 along c, with a harmonic mean of 43.3."]}, "run_times": {"this_property": ["r²SCAN single point with band energies, 13 runs (11 atoms, 288 k-points): from 12 s (bands at 93 k-points) to 63 s (bands at 320 k-points) on 16 vCPUs, summing to 5.8 min.", "BoltzTraP2, band interpolation and Boltzmann transport, 4 runs (11 atoms, 6 bands): from 2 s (93 irreducible k-points) to 13 s (1,455 irreducible k-points) on 4 vCPUs (AMD EPYC), summing to 22 s.", "BoltzTraP2, band interpolation and Boltzmann transport (11 atoms, 6 bands, 4,063 irreducible k-points): 50 s on 32 vCPUs (AMD EPYC).", "Together these used 2.0 vCPU-hours."]}}